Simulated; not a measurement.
{"material": "amorphous SiO₂/largely crystalline HfO₂ with an oxide layer of 75% Pr and 25% Ba", "family": "dipole layers between amorphous silica and largely crystalline hafnia", "design": {"dopant": "Ba", "codopant": "Pr", "share": 75}, "added_cations_1e14_per_cm2": {"Ba": 1.81, "Pr": 5.44}, "method": "Learned potentials made this structure. NEP89 quenched the two films, and PET-MAD relaxed them, and then, with every mass set to 25 u, melted the middle of the stack at 5000 K, held it at 3200 K for 4.5 ps, cooled it to 1400 K in 9 ps and then to 100 K, and relaxed it. r²SCAN in our DFT code at 500 eV (PAW, Γ point, dipole correction) then relaxed it for up to 12 steps, towards 0.12 eV/Å. Atoms tagged 0 stayed where the potentials put them, and those tagged 2 moved as one body. The undoped stacks' and crystalline oxides' values were calculated beforehand in our DFT code, with the same PAW files. A threshold shift is the vacuum step of a blank, which is the same stack with a layer of HfO₂, less this stack's. The learned potential is poor for open 4f shells, so it melted La in place of Pr, and only the DFT relaxation tells the two apart. There Pr is trivalent, with its 4f electrons held in the core, so their levels are left out of the gap.", "check_against_measurements": "This method missed its check: for six elements, differences between mean shifts were 0.32 V off, where 0.25 was allowed and predicting no change gives 0.44. That supports a large change's direction, and not its size. The other quantities are unchecked. No measured shift was compared for Ba. No measured shift was compared for Pr.", "limits": "There is no silicon channel, gate metal or fixed charge, and the layer was put at the interface by hand. The potentials have no explicit long-range electrostatics. PET-MAD's energies favour large dipoles more than r²SCAN's do, so it probably exaggerates differences between layers. The slab's free faces can set its gap. The melt's height is fixed by an assumed volume for each oxide, which the added thickness mostly repeats.", "note": "This is one small glass. Its step scatters from glass to glass by 0.6 to 1.2 V, depending on the layer, so only the mean of many is a prediction. A state's shares are as our DFT code divides it among the atoms, and another division would give other shares.", "caution": "Some of these results are doubtful; see the notes after them.", "zero_of_the_shifts": "The blank only adds HfO₂ to HfO₂, which should shift nothing, yet its vacuum step lies 0.26 ± 0.05 V from that of the stack with no layer, for an unknown cause. So the zero of these shifts is unsure by about that much, and those from the blank were mostly more negative than the measured ones.", "threshold_shift_of_all_cells_V": {"mean": -0.905, "standard_error": 0.081, "cells": 128, "mean_from_the_stack_with_no_layer": -0.641}, "r2SCAN": {"vacuum_step_hafnia_less_silica_eV": -1.188, "slab_gap_eV": 3.99, "highest_filled_state_shares": {"Si": 0.02, "O": 0.95, "Hf": 0.02, "Pr": 0.01, "Ba": 0.0}, "lowest_empty_state_shares": {"Si": 0.0, "O": 0.45, "Hf": 0.54, "Pr": 0.01, "Ba": 0.0}, "threshold_shift_V": -0.079, "largest_force_left_eV_per_angstrom": 0.105, "dopants": {"Ba": {"effective_coordination_number": 5.94, "oxygen_bond_angstrom": 2.804, "share_of_its_oxygens_on_Si": 1.0, "share_of_its_oxygens_on_Hf": 0.08}, "Pr": {"effective_coordination_number": 5.56, "oxygen_bond_angstrom": 2.436, "share_of_its_oxygens_on_Si": 0.33, "share_of_its_oxygens_on_Hf": 0.74}}, "Si_O_Si_bridges": 41, "oxygens_on_one_Si": 14, "O_O_bonds": 0}, "structure_from_the_learned_potentials": {"cell_angstrom": [10.5, 10.5, 30.0], "elements": "Si O Si O O O O O O Si O O Si O O O Si O O O Si O O O Si O O O O O Si O Si Si Si Si Si Si O O O O O Si Si O O O Si O O Si O Si Si O O Si O Si O O O O Si O O O O O Si O O O O Hf O O O O Hf O O Hf O Hf Hf O O O O O Hf O Hf O Hf O Hf Hf Hf O Hf O Hf O Hf O Hf O O Hf O O Hf O Hf O O O O O O Hf Hf Hf Hf O O O O Hf O O O O O O O O O Hf O O Pr O O O O Pr O O Pr Ba O Pr Pr Ba O O O O Pr", "tags": "1101011001111011100000001111101011110001110010010010100110011011100100011222211212221212111121121112121222112221121122111211122112222222111122121111111111111111111", "positions_angstrom": [[8.172, 2.69, 12.253], [0.641, 9.844, 14.316], [9.562, 9.841, 6.753], [7.52, 9.268, 10.794], [8.583, 8.67, 6.144], [9.792, 2.338, 11.819], [1.318, 3.891, 12.403], [3.155, 3.699, 8.308], [9.185, 4.072, 6.048], [5.424, 6.75, 12.095], [0.096, 6.912, 9.165], [1.079, 9.442, 10.099], [7.186, 7.908, 10.03], [2.905, 9.26, 8.04], [3.765, 10.192, 10.489], [5.438, 3.424, 9.9], [2.784, 9.316, 9.666], [1.441, 1.63, 7.743], [7.373, 2.01, 6.227], [2.531, 6.176, 7.758], [7.741, 3.559, 6.679], [5.068, 5.57, 8.037], [2.299, 7.861, 5.817], [6.284, 1.317, 8.499], [2.558, 2.99, 13.061], [1.229, 2.844, 10.026], [4.043, 7.34, 12.703], [5.354, 5.105, 12.038], [3.054, 10.329, 15.25], [8.574, 0.166, 7.769], [9.769, 7.504, 17.658], [7.752, 3.458, 8.334], [10.243, 8.594, 15.008], [6.756, 2.64, 9.373], [4.539, 4.153, 11.024], [1.771, 0.534, 14.616], [7.122, 0.737, 7.242], [2.515, 6.272, 6.14], [0.587, 4.054, 7.763], [3.756, 3.046, 11.939], [7.526, 2.334, 10.759], [3.546, 5.193, 10.226], [2.121, 0.061, 5.839], [1.067, 1.28, 6.174], [9.756, 6.27, 10.424], [4.037, 5.784, 5.663], [10.129, 0.573, 5.84], [2.647, 7.681, 10.09], [3.575, 5.255, 8.592], [0.416, 9.106, 7.264], [0.22, 7.189, 11.505], [7.108, 8.424, 6.843], [9.979, 4.712, 10.667], [5.492, 5.781, 6.477], [1.964, 9.177, 6.714], [5.728, 7.37, 10.576], [0.276, 7.149, 14.514], [1.657, 3.068, 8.48], [7.347, 8.009, 8.403], [0.308, 3.438, 11.205], [8.228, 6.681, 10.467], [6.373, 9.893, 6.684], [10.406, 8.711, 16.684], [6.645, 7.21, 13.024], [1.042, 7.799, 10.174], [0.985, 2.749, 5.465], [1.237, 5.369, 5.592], [8.158, 4.151, 12.879], [6.233, 7.219, 6.211], [6.572, 4.59, 6.151], [0.334, 4.105, 6.162], [8.431, 6.945, 16.881], [5.608, 7.474, 16.018], [2.474, 8.189, 22.714], [0.711, 3.256, 24.529], [4.223, 7.075, 23.001], [5.968, 5.669, 22.515], [9.603, 0.555, 19.047], [4.165, 6.912, 20.911], [7.727, 0.449, 24.466], [6.022, 6.192, 20.404], [4.219, 3.26, 24.528], [0.717, 0.447, 24.472], [4.216, 1.824, 23.003], [8.266, 5.081, 19.214], [0.723, 7.072, 23.008], [8.931, 9.957, 20.421], [7.714, 3.258, 24.525], [1.123, 1.592, 15.64], [5.635, 4.353, 20.033], [2.785, 6.36, 18.874], [4.213, 1.779, 20.826], [9.465, 4.408, 24.102], [4.012, 9.669, 20.509], [4.86, 3.03, 18.734], [2.461, 0.412, 22.518], [9.66, 6.274, 20.141], [0.76, 1.818, 20.904], [5.703, 0.241, 20.434], [2.465, 4.407, 24.103], [2.772, 8.232, 19.854], [5.966, 2.94, 22.708], [2.221, 5.153, 20.378], [4.215, 5.699, 24.469], [0.713, 1.822, 23.0], [4.229, 8.508, 24.529], [6.975, 5.115, 17.564], [0.34, 4.566, 20.314], [5.968, 4.409, 24.097], [7.722, 8.508, 24.527], [5.973, 8.192, 22.706], [4.201, 6.791, 17.216], [1.031, 6.975, 20.85], [9.466, 5.668, 22.522], [2.306, 0.797, 20.276], [8.714, 0.733, 16.427], [9.476, 9.66, 24.098], [9.476, 8.19, 22.714], [5.222, 0.932, 18.626], [3.641, 8.737, 17.959], [0.104, 6.279, 18.224], [0.727, 8.505, 24.535], [2.146, 1.407, 13.259], [3.906, 0.28, 17.055], [0.004, 0.969, 17.264], [7.718, 1.824, 22.996], [5.976, 9.657, 24.098], [7.71, 1.29, 20.863], [2.903, 3.645, 19.204], [5.97, 0.415, 22.515], [7.714, 5.701, 24.475], [7.722, 7.075, 23.002], [4.219, 0.449, 24.471], [2.464, 2.936, 22.717], [9.471, 0.415, 22.511], [2.459, 5.664, 22.519], [9.367, 8.221, 19.114], [7.826, 6.986, 20.961], [4.878, 4.811, 17.431], [6.032, 6.86, 18.528], [0.717, 5.697, 24.479], [2.474, 9.658, 24.103], [6.843, 3.097, 17.932], [9.465, 2.942, 22.709], [7.023, 8.962, 16.945], [2.117, 0.751, 18.21], [5.716, 0.139, 16.067], [2.844, 3.832, 14.386], [7.131, 9.503, 19.751], [8.182, 6.141, 14.231], [10.48, 2.825, 17.744], [2.782, 6.108, 15.968], [9.236, 2.901, 19.753], [5.381, 9.995, 12.311], [7.457, 4.554, 15.738], [7.087, 2.095, 15.706], [2.354, 6.254, 13.811], [9.472, 10.137, 12.042], [3.957, 2.328, 16.899], [8.707, 8.735, 14.572], [1.335, 9.549, 20.211], [7.656, 1.509, 13.233], [2.185, 3.793, 16.816]]}, "structure_after_r2SCAN": {"cell_angstrom": [10.5, 10.5, 30.0], "elements": "Si O Si O O O O O O Si O O Si O O O Si O O O Si O O O Si O O O O O Si O Si Si Si Si Si Si O O O O O Si Si O O O Si O O Si O Si Si O O Si O Si O O O O Si O O O O O Si O O O O Hf O O O O Hf O O Hf O Hf Hf O O O O O Hf O Hf O Hf O Hf Hf Hf O Hf O Hf O Hf O Hf O O Hf O O Hf O Hf O O O O O O Hf Hf Hf Hf O O O O Hf O O O O O O O O O Hf O O Pr O O O O Pr O O Pr Ba O Pr Pr Ba O O O O Pr", "tags": "1101011001111011100000001111101011110001110010010010100110011011100100011222211212221212111121121112121222112221121122111211122112222222111122121111111111111111111", "positions_angstrom": [[8.234, 2.703, 12.177], [1.321, 9.508, 13.966], [9.562, 9.841, 6.753], [7.666, 9.195, 10.789], [8.583, 8.67, 6.144], [9.857, 2.388, 11.789], [1.527, 3.717, 12.414], [3.155, 3.699, 8.308], [9.185, 4.072, 6.048], [5.588, 6.795, 12.083], [0.187, 6.939, 9.148], [1.136, 9.534, 10.062], [7.266, 7.861, 10.019], [2.905, 9.26, 8.04], [3.88, 10.187, 10.453], [5.612, 3.592, 9.854], [2.842, 9.347, 9.672], [1.441, 1.63, 7.743], [7.373, 2.01, 6.227], [2.531, 6.176, 7.758], [7.741, 3.559, 6.679], [5.068, 5.57, 8.037], [2.299, 7.861, 5.817], [6.284, 1.317, 8.499], [2.817, 2.756, 12.85], [1.268, 2.832, 10.017], [4.293, 7.481, 12.768], [5.243, 5.159, 12.124], [3.827, 10.191, 14.788], [8.574, 0.166, 7.769], [10.714, 7.311, 17.375], [7.752, 3.458, 8.334], [10.934, 8.304, 14.716], [6.802, 2.621, 9.368], [4.639, 4.205, 10.961], [2.402, 0.219, 14.265], [7.122, 0.737, 7.242], [2.515, 6.272, 6.14], [0.587, 4.054, 7.763], [3.933, 2.943, 11.69], [7.551, 2.21, 10.738], [3.578, 5.214, 10.219], [2.121, 0.061, 5.839], [1.067, 1.28, 6.174], [9.822, 6.321, 10.4], [4.037, 5.784, 5.663], [10.129, 0.573, 5.84], [2.652, 7.726, 10.147], [3.575, 5.255, 8.592], [0.416, 9.106, 7.264], [0.118, 7.385, 11.46], [7.108, 8.424, 6.843], [10.236, 4.83, 10.79], [5.492, 5.781, 6.477], [1.964, 9.177, 6.714], [5.797, 7.325, 10.531], [0.909, 6.83, 14.309], [1.657, 3.068, 8.48], [7.347, 8.009, 8.403], [0.429, 3.453, 11.233], [8.269, 6.568, 10.324], [6.373, 9.893, 6.684], [11.267, 8.537, 16.368], [6.912, 7.185, 12.864], [1.049, 7.899, 10.17], [0.985, 2.749, 5.465], [1.237, 5.369, 5.592], [8.097, 4.204, 12.626], [6.233, 7.219, 6.211], [6.572, 4.59, 6.151], [0.334, 4.105, 6.162], [9.336, 6.764, 16.689], [6.762, 6.762, 15.735], [3.538, 8.003, 22.365], [1.775, 3.069, 24.18], [5.287, 6.889, 22.652], [7.032, 5.482, 22.166], [10.693, 0.302, 18.88], [5.248, 6.772, 20.583], [8.791, 0.262, 24.117], [7.074, 5.975, 20.086], [5.283, 3.073, 24.179], [1.781, 0.26, 24.123], [5.28, 1.638, 22.654], [9.181, 4.881, 19.02], [1.787, 6.886, 22.659], [9.891, 9.691, 20.15], [8.779, 3.072, 24.176], [1.805, 1.218, 15.368], [6.451, 4.184, 19.775], [3.838, 6.112, 18.577], [5.283, 1.609, 20.428], [10.529, 4.222, 23.753], [5.07, 9.48, 20.134], [5.812, 2.8, 18.472], [3.525, 0.226, 22.168], [10.681, 6.059, 19.831], [1.83, 1.639, 20.568], [6.729, 0.062, 20.047], [3.529, 4.221, 23.754], [3.858, 8.007, 19.5], [7.031, 2.754, 22.358], [3.242, 4.91, 20.057], [5.279, 5.513, 24.12], [1.777, 1.636, 22.651], [5.293, 8.321, 24.18], [7.941, 4.909, 17.28], [1.352, 4.352, 19.966], [7.032, 4.223, 23.748], [8.786, 8.322, 24.178], [7.037, 8.006, 22.357], [5.134, 6.399, 16.881], [2.084, 6.752, 20.505], [10.53, 5.482, 22.173], [3.335, 0.597, 19.898], [9.394, 0.366, 16.349], [10.54, 9.474, 23.749], [10.54, 8.004, 22.365], [6.21, 0.654, 18.207], [4.676, 8.471, 17.536], [1.067, 6.077, 17.898], [1.792, 8.318, 24.186], [2.517, 1.152, 12.911], [4.778, 0.001, 16.639], [0.73, 0.613, 16.984], [8.782, 1.638, 22.647], [7.04, 9.471, 23.749], [8.734, 1.059, 20.531], [3.82, 3.367, 18.86], [7.034, 0.229, 22.166], [8.778, 5.514, 24.126], [8.787, 6.889, 22.653], [5.283, 0.262, 24.122], [3.528, 2.75, 22.368], [10.535, 0.228, 22.162], [3.523, 5.478, 22.17], [10.412, 8.039, 18.843], [8.878, 6.881, 20.627], [5.867, 4.52, 17.18], [6.958, 6.69, 18.25], [1.781, 5.511, 24.13], [3.538, 9.471, 23.754], [7.81, 2.892, 17.807], [10.529, 2.756, 22.36], [7.845, 8.692, 16.823], [3.081, 0.606, 17.832], [6.491, -0.327, 15.659], [3.246, 3.479, 14.198], [8.13, 9.319, 19.307], [8.446, 6.073, 14.093], [11.303, 2.508, 17.41], [3.663, 5.691, 15.763], [10.252, 2.674, 19.456], [5.51, 10.003, 12.339], [8.409, 4.216, 15.533], [7.686, 1.809, 15.659], [2.907, 5.902, 13.676], [9.591, 10.104, 12.083], [5.04, 2.054, 16.491], [9.374, 8.506, 14.401], [2.44, 9.332, 19.818], [7.85, 1.532, 13.232], [2.995, 3.288, 16.565]]}, "notes_on_the_results": {"known_limit": "Where our DFT code holds a lanthanide's 4f shell in the core, it uses pslibrary's PAW files with an added f projector. That projector was set by agreement with VASP, so a repeat in VASP isn't wholly independent. "}, "run_times": ["melt and quench of 2 cells with the learned potential PET-MAD, 64 runs (163 atoms): 4,009 to 5,451 s each on 4 vCPUs (AMD EPYC).", "r²SCAN relaxation in our DFT code, 128 runs (163 atoms): 138 to 1,197 s each on 16 vCPUs (AMD EPYC, Intel Xeon).", "HSE06 single point in our DFT code, 4 runs (163 atoms): 580 to 788 s each on 16 vCPUs (AMD EPYC)."]}